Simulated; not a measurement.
{"material": "amorphous Ta₇₃Ge₂₀Ga₇ oxide", "family": "optical oxide films and glasses", "design": {"base": "Ta", "second": "Ge", "second_percent": 20, "third": "Ga", "third_percent": 7, "fourth": null, "fourth_percent": 0}, "nominal_atomic_percent": {"Ga": 2.1, "Ge": 6.01, "O": 69.97, "Ta": 21.92}, "method": "The learned potential PET-MAD-S 1.6 cooled 6 melts of about 100 atoms (starting temperature 4100 to 4400 K) at 91 to 98 K/ps, with its pressure corrected to DFT's, to 45% of their starting temperature, and then to 300 K in a few ps. r²SCAN+rVV10 then relaxed each glass's atoms and volume at 0 K. Springs kept the hot anions from pairing. So fast a quench leaves more disorder than a real glass has, and the composition may really crystallise or unmix. VASP then calculated the cells in r²SCAN+rVV10 at one k-point, without spin. A cell counts as relaxed if no force is over 0.15 eV/Å. A learned potential proposes how the ions follow a strain or a field, and directions in which it slides are pinned. That can leave one cell's modulus a fifth too high. The moduli are Voigt's averages, an upper bound. Neighbours are counted within 1.32 times the cation's usual distance to its three nearest anions, and their means are over the cations. The mean bond length averages each kind of bond's median. The formation energy is from the elements' crystals and molecules, whose runs had their own cutoff and k-meshes, with no correction. The electrons' responses are plain r²SCAN's. The spectrum is of independent electrons on a finer mesh, with the empty bands raised by HSE06's shift. Tauc's line is fitted where α is 30,000 to 200,000 per cm, and no gap is given where it ends well below the cells' lowest transitions. The index is at 633 nm, from ε∞ in a finite field, with that spectrum's dispersion.", "check_against_measurements": {"summary": "Against measurements on dense films and bulk glasses of oxides and oxynitrides, this method's mean error, and its root-mean-square error in a change, were: density 1% low and 5% (45 cases); Young's modulus 18% low and 21% (29 cases); index 1% high and 3% (34 cases); dielectric constant κ 3% low and 37% (76 cases); Tauc gap 13% low and 23% (31 cases, and 1 with no value). Over amorphous materials of all sorts, they were 1% high and 2% for 50 bond lengths, and 1% high and 13% for 53 coordination numbers. No formation energy or thermal conductivity was compared.", "properties": {"density": {"bar": "met", "least_change_taken_as_resolved": "12%"}, "Young's modulus": {"bar": "missed, with an error in a change of 21% (23% among films), against a bar of 11% and 64% for predicting no change", "least_change_taken_as_resolved": "26%"}, "refractive index": {"bar": "missed, with an error in a change of 4.1% among films, against a bar of 3.5% and 19% for predicting no change", "least_change_taken_as_resolved": "7%"}, "dielectric constant κ": {"bar": "missed, with an error in a change of 37% (45% among films), against a bar of 15% and 90% for predicting no change", "least_change_taken_as_resolved": "57%"}, "Tauc gap": {"bar": "missed, with an error in a change of 23%, against a bar of 9% and 39% for predicting no change", "least_change_taken_as_resolved": "26%"}, "mean bond length": {"bar": "missed, with an error in a change of 2.7% among films, against a bar of 2% and 22% for predicting no change", "least_change_taken_as_resolved": "4%"}, "mean coordination number": {"bar": "missed, with an error in a change of 13% (15% among films), against a bar of 10% and 69% for predicting no change", "least_change_taken_as_resolved": "17%"}}}, "density_g_per_cm3": {"mean": 6.481, "standard_error": 0.11, "cells": 6}, "youngs_modulus_gpa": {"mean": 74.579, "standard_error": 1.56, "cells": 6}, "refractive_index": {"mean": 1.958, "standard_error": 0.017, "cells": 4}, "static_dielectric_constant": {"mean": 13.675, "standard_error": 0.285, "cells": 4}, "tauc_gap_ev": {"mean": 4.891, "standard_error": 0.048, "cells": 4}, "mean_coordination": {"mean": 5.156, "standard_error": 0.043, "cells": 6}, "mean_bond_length_angstrom": {"mean": 1.911, "standard_error": 0.005, "cells": 6}, "formation_energy_ev_per_atom": {"mean": -2.723, "standard_error": 0.003, "cells": 6}, "reuss_lower_bound_on_youngs_modulus_gpa": 66.385, "neighbours": {"Ga": {"O": {"number": 4.333, "median_distance_angstrom": 1.863}}, "Ge": {"O": {"number": 4.0, "median_distance_angstrom": 1.747}}, "O": {"Ga": {"number": 0.124, "median_distance_angstrom": 1.863}, "Ge": {"number": 0.343, "median_distance_angstrom": 1.747}, "Ta": {"number": 1.743, "median_distance_angstrom": 1.947}}, "Ta": {"O": {"number": 5.545, "median_distance_angstrom": 1.947}}}, "spectrum": {"note": "Near and below the gap it includes the defect states that so fast a quench leaves.", "photon_energy_ev": [3.9, 4.4, 4.9, 5.4, 5.9, 6.4, 6.9, 7.4, 7.9], "epsilon_2": [0.0, 0.0, 0.049, 0.705, 2.493, 3.949, 4.622, 4.569, 4.174]}, "notes_on_the_results": {"remarks": ["HSE06's highest filled and lowest empty levels at Γ, which may be a defect's, lie 4.72, 4.56, 4.75, 4.79 eV apart in the cells. It puts the six levels on each side of the gap 1.08 eV further apart, on average, than r²SCAN does.", "Tauc's line is fitted to the cells' mean r²SCAN spectrum of independent electrons, raised by that much, where α is 30,000 to 200,000 cm⁻¹. α first reaches 10,000 cm⁻¹ at 5.00 eV and 100,000 cm⁻¹ at 5.50 eV.", "The cells' own indices are 2.005, 1.954, 1.929, 1.945, and those cells' mean density is 6.379 g/cm³."]}, "run_times": ["melt and quench on the learned potential PET-MAD-S 1.6 (with VASP's single points, to correct its pressure), 6 runs (100 atoms): 6,638 to 13,135 s each on 4 vCPUs (AMD EPYC).", "r²SCAN+rVV10 relaxation in VASP, 6 runs (100 atoms): 957 to 4,287 s each on 16 vCPUs (AMD EPYC, Intel Xeon).", "r²SCAN response to a field in VASP, 4 runs (100 atoms): 2,995 to 4,108 s each on 16 vCPUs (AMD EPYC).", "r²SCAN+rVV10 force constants in VASP, 4 runs (100 atoms): 1,320 to 1,857 s each on 16 vCPUs (AMD EPYC, Intel Xeon).", "r²SCAN+rVV10 elastic constants in VASP, 6 runs (100 atoms): 2,215 to 3,425 s each on 16 vCPUs (AMD EPYC).", "HSE06 levels in VASP, 4 runs (100 atoms): 255 to 386 s each on 16 vCPUs (AMD EPYC, Intel Xeon).", "r²SCAN optical spectrum in VASP, 4 runs (100 atoms): 781 to 1,255 s each on 16 vCPUs (AMD EPYC, Intel Xeon).", "r²SCAN response to a field in VASP (again, by damped steps, as the Born charges had missed their sum rule) (100 atoms): 5,802 s on 16 vCPUs (AMD EPYC)."]}